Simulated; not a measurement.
{"film": "amorphous In–Ga–Zn oxide (In:Ga:Zn = 3:2:1)", "defect": "one added F", "series": "Added F atoms in amorphous In–Ga–Zn oxide (In:Ga:Zn = 3:2:1), from site to site", "method": "Plane-wave PAW DFT in our DFT code, at the one k-point (¼, ¼, ¼) and at the film's own fixed lattice. r²SCAN found the structures, with the middle of a smooth cutoff at 330 eV in the searches and then at 540 eV. HSE06, DD-PBE0 and HISS are single points at those structures, at 510 eV. DD-PBE0 has 1/ε∞ = 0.267 of exact exchange, by the film's calculated ε∞, and HISS is a double range-separated hybrid. An even number of electrons was relaxed without spin, and then tested for a lower magnetic state in r²SCAN, but not in the hybrids. \"HSE06, relaxed\" is no single point, but has each structure converged again in HSE06. At each charge DFT relaxed starting structures about the site. Where a first round of those gave a form of the wanted sort, with an even number of electrons, a learned potential proposed more. The lowest form of that sort was taken, which needn't be the lowest in the cell. Where hops were searched, it then settled, step by step, into any lower minimum that it reaches with its charge kept, either over less than 0.2 eV or, if that minimum is no hop away, by a way no higher than its lowest hop. The film wasn't annealed about it. Only the ion F⁻ was searched, between the film's atoms or in the place of an O that it pushes out. The first starts lay within about 3.5 Å of the chosen O, and were followed wherever they relaxed to. A formation energy has the Fermi level at the same method's conduction edge, counts F from ½F₂ at rest, and has Kumagai and Oba's correction for a charge's images. The edges are from a 2×2×2 mesh through Γ. Electrons that spread over more than a quarter of the atoms are the band's, and give no value. Atoms' charges and spins, lengths and harmonic wavenumbers are r²SCAN's, the last with all but the defect's own atoms held. A free energy adds the ideal gases, those atoms' modes and an O₂'s spin states, less the chosen O's three modes for each O of the film that those atoms include or replace, and no other change in the film's vibrations or edges. To see whether the glass itself had relaxed, each of r²SCAN's forms was undone and relaxed, which can miss a gain. A form one hop away wasn't, and may include one. It's the end of a hop that was recorded, and others may end lower. In, Ga and Zn count as bonded to O, F or N within 2.65, 2.35 and 2.5 Å, and to Cl within 0.35 more. Two anions are bonded within 2.1 Å, or 2.3 with Cl. A metal's count of O leaves out an added O₂. Its bond to O is broken or made if it passes that length by 0.15 Å on both sides. Coordinates are in Å from the middle of the defect's anions, or from the O that has most of a lone hole, as are a form's distances to the chosen site and to other forms. The film's change leaves out any atom that is added or taken out, with its bonds.", "film's_making": "The film is modelled by 8 cubic, periodic and stoichiometric cells of 174 atoms, with no surface and no hydrogen of their own. A learned potential cooled each from a melt, at 10 K/ps from 1,900 to 700 K, at no pressure. r²SCAN relaxed the cells to zero pressure, though a cube keeps a shear stress of about 1 GPa, and aged them: it put a vacancy (neutral, and +2) or a proton at each O, or a hydride beside each metal atom, relaxed, undid that and relaxed again, and kept any form that was over 0.04 eV lower with no O–O or metal–metal bond. A wider search can still find lower ones. A sputtered or ALD film isn't made so, and its structure may differ.", "known_errors": "At 30 sites of ten such defects in three compositions, r²SCAN's search was repeated with up to twice the starts and other random shakes. Of their 55 forms, 51 kept their energy within 0.05 eV. The other four differed by 0.3 to 0.5 eV (20 to 35% of r²SCAN's mean gap), two each way, so a search can miss a lower form. In cells four times as large, relaxed again in r²SCAN at the lower cutoff and with no new search, 55 formation energies moved by 0.13 eV, and 39 levels by 0.12 (root mean squares; both about 9% of that gap). Those of charged added O, of two holes and of two trapped electrons moved by up to 0.5. At the same structures, 16 r²SCAN levels differed in VASP by 0.04 eV, and 47 formation energies by 0.08 (root mean squares; 3 and 6% of that gap).", "lab_check": "No energy or level of this defect in an amorphous film was compared with a measurement, so those and their trends with composition are unchecked. In crystals, the enthalpies of making ZnF₂ and GaF₃ from their metals' oxides and F₂, with O₂ given off, were compared with measured ones, at 298 K and with r²SCAN's harmonic modes. HSE06's were 2.5% off (0.05 eV for each F; a root mean square), within our bar of 0.2 eV, r²SCAN's and DD-PBE0's 3%, and HISS's 6%. HSE06's gap of amorphous InGaZnO₄ is 21% under measured ones, and DD-PBE0's and HISS's are 8 to 9% over.", "cell": {"atoms": "In36 Ga24 Zn12 O102", "side_Å": 13.03, "film's_density_g/cm³": 6.15}, "site": "cell 4, site 122, an O that was chosen at random, apart from its cell's others", "cell's_gap_eV": {"r²SCAN": 1.33, "HSE06": 2.38, "DD-PBE0": 3.24, "HISS": 3.36, "HSE06, relaxed": 2.49}, "calculated_static_permittivity_in_the_correction": 14.0, "charges": [{"charge": "−1", "starting_structures": "45", "it_is": "a fluoride ion", "its_anions": [{"atom": "F", "its_metals_(and_how_many_O_each_has)": "Ga at 1.91 Å (5 O), In at 2.49 Å (5 O)", "Bader_charge_e": -0.8}], "from_the_chosen_site_Å": 4.88, "film's_change": {"furthest_move": "In by 0.95 Å", "move_over_0.5_Å": "1 In and 1 O", "bonds_broken": "2 In–O", "bonds_made": "1 In–O"}, "atoms_within_3.5_Å_xyz": "F 0.00 0.00 0.00; Ga 0.98 1.26 1.04; In 1.84 -0.88 -1.43; O 2.56 0.34 0.10; O 0.62 2.78 -0.09; O 1.44 0.06 2.53; Ga -2.82 0.44 -0.63; O -2.57 0.83 1.12; O -1.80 1.53 -1.76; O 1.53 1.02 -2.54; O 0.39 -1.99 -2.41; O -0.69 -3.09 0.48; Zn -0.32 1.17 -3.02; O -0.45 2.03 2.50; O 2.25 -2.41 0.11; O -2.91 -1.37 -0.77; In -1.41 -2.75 -1.45", "its_own_atoms'_wavenumbers_cm⁻¹": [392, 216, 184], "formation_energy_eV": {"r²SCAN": -3.28, "HSE06": -3.32, "DD-PBE0": -3.73, "HISS": -4.04, "HSE06, relaxed": -3.38}, "of_which_the_images'_correction_in_r²SCAN_eV": 0.09, "to_add_for_a_free_energy_eV": {"against": "1 bar of F₂", "100 °C": 0.32}}], "note_on_the_runs": "A run of rough relaxations has up to four, with the time of all and the steps of the longest.", "run_times": ["rough r²SCAN relaxations of a search, in our DFT code, 13 runs (174 to 175 atoms): 129 to 1,952 s each on 4 vCPUs (AMD EPYC, Intel Xeon).", "relaxations with a learned potential, and not DFT (175 atoms): 7 s on one shared H100.", "r²SCAN relaxation and single point, in our DFT code, 2 runs (174 to 175 atoms): 168 to 267 s each on 8 vCPUs (AMD EPYC).", "single points in HSE06, DD-PBE0, HISS, with the search for lower states, in our DFT code (175 atoms): 47 s on one H100.", "HSE06 relaxation and single point, in our DFT code (175 atoms): 44 s on one H100.", "r²SCAN force constants by finite differences, in our DFT code, 2 runs (174 to 175 atoms): 232 to 409 s each on 8 vCPUs (AMD EPYC, Intel Xeon).", "the molecule F₂ in each method, with its modes, in our DFT code (2 atoms): 270 s on 8 vCPUs (AMD EPYC).", "rough r²SCAN relaxations of a search, in our DFT code (174 atoms): 7 s on one H200.", "r²SCAN relaxation and single point, in our DFT code (174 atoms): 12 s on one H200.", "single points in HSE06, DD-PBE0, HISS, with the search for lower states, in our DFT code (174 atoms): 38 s on one H200.", "HSE06 relaxation and single point, in our DFT code (174 atoms): 21 s on one H200.", "single points in r²SCAN, HSE06, DD-PBE0, HISS, with the search for lower states, in our DFT code (174 atoms): 120 s on one H200.", "single points in HSE06, with the search for lower states, in our DFT code (174 atoms): 36 s on one H200."]}